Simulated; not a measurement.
{"formula": "BaV2SbO8", "space_group": "P-3", "property": "a calculation that gave no result", "of": {"calculation": "magnetocrystalline anisotropy", "settings": {"functional": "r2SCAN", "self-consistent": false}}, "method": {"name": "magnetocrystalline anisotropy, for the crystal as relaxed in r²SCAN+U (U = 1 eV on V)", "program": "dft"}, "notes": ["The remaining notes are on the crystal's structure and ground state.", "r²SCAN+U can choose the wrong magnetic order, or give one to a crystal that really has none."], "caution": "The crystal's structure or ground state is in some doubt; see the notes after the results.", "structure": {"cell": {"a": 5.353, "c": 7.458}, "sites": [["Ba", "1a", 0, 0, 0], ["V", "2d", "1/3", "2/3", 0.2627], ["Sb", "1b", 0, 0, 0.5], ["O", "2d", "1/3", "2/3", 0.0417], ["O", "6g", 0.0633, 0.3229, 0.3309]], "relaxed_in": "r²SCAN+U (U = 1 eV on V)", "starting_structure": "a calculated one from the Alexandria database"}, "ground_state": {"method": "r²SCAN+U", "program": "dft", "energy_above_hull_meV_per_atom": 97, "magnetic_order": "ferromagnetic", "kind_of_order_is_decided_in_this_method": false}, "notes_on_the_results": {"notes": ["The anisotropy is not settled, since the spins' response to spin–orbit coupling could not be solved.", "The remaining notes are on the crystal's structure and ground state.", "The magnetic order is undecided, since the lowest states are too close to rank with confidence.", "The crystal comes out as a metal with its U, which suits insulators: a U favours moments, and an order of charges or orbitals that would open a gap can be missed."]}, "run_times": {"this_calculation": ["r²SCAN single point with force-theorem magnetic anisotropy, stopped by an error (12 atoms, 192 k-points, spin-polarised): 28 s on 16 vCPUs (AMD EPYC)."]}}